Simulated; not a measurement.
{"formula": "Sc2Mg2Ag2AuZn", "space_group": "P-4m2", "property": "surface energy and work function", "of": {"face": "(1 0 1)", "terminations": ["2 Sc, with AuZn at 0.96 Å beneath it as cut", "2 Ag, with 2 Mg at 0.96 Å beneath it as cut"]}, "method": {"name": "r²SCAN on a slab", "program": "dft", "known_error": "In our r²SCAN tests, work functions were 0.2 eV too low on average and up to 0.7 (37 faces of 16 crystals), and five elements' mean surface energies within 21% of measurement; compounds' are untested."}, "notes": ["The surface stress is rough: in our test on one face of a metal, it went from 0.8 to 1.9 N/m with the mesh and the thickness.", "The slab's two sides differ, so its energy and stress are their means, and any pair of numbers is in the order of the terminations.", "The slab is bare and stoichiometric. A learned potential (PET-OMat) chose its cut and starting positions, from which r²SCAN relaxed it, with its middle held. A reconstruction may have been missed, and no other thickness was tried.", "The values leave out spin–orbit coupling."], "structure": {"cell": {"a": 4.701, "c": 6.661}, "sites": [["Sc", "2g", 0, 0.5, 0.249], ["Mg", "2g", 0, 0.5, 0.7487], ["Ag", "1a", 0, 0, 0], ["Ag", "1c", 0.5, 0.5, 0.5], ["Au", "1b", 0.5, 0.5, 0], ["Zn", "1d", 0, 0, 0.5]], "relaxed_in": "r²SCAN", "starting_structure": "a calculated one from the Open Quantum Materials Database", "slab": {"atoms": 24, "thickness_A": 11.5, "surface_cell": {"a": 4.7, "b": 8.15, "gamma": 90.0}}}, "values": {"mean_surface_energy_J_per_m2": 1.31, "work_function_eV": [2.83, 3.53], "mean_tensile_surface_stress_averaged_over_directions_N_per_m": 1.2, "outer_atoms_move_out_from_slab_middle_A": [{"Sc": -0.11}, {"Ag": -0.21}]}, "ground_state": {"method": "r²SCAN", "program": "dft", "energy_above_hull_meV_per_atom": 15, "magnetic_order": "none"}, "notes_on_the_results": {"notes": ["The cut breaks 15.7 Sc–Ag (2.88 Å), 15.7 Sc–Mg (3.32 to 3.33 Å), 7.8 Ag–Au (3.32 to 3.33 Å), 7.8 Ag–Zn (3.32 to 3.33 Å), 5.2 Mg–Ag (2.88 to 2.89 Å), 2.6 Mg–Au (2.89 Å), 2.6 Mg–Zn (2.88 Å), 2.6 Sc–Au (2.88 Å) and 2.6 Sc–Zn (2.88 Å) bonds per nm², for the two new faces together.", "Another cut of this face gives 1.27 J/m², as the mean of its two sides."]}, "run_times": {"this_property": ["The learned potential PET-OMat, first guess at the structure, which DFT may not use (8 atoms): 12 s on 4 vCPUs (Intel Xeon).", "The learned potential PET-OMat, screening and relaxations of candidate slabs, 4 runs (at most 112 atoms): from 30 s (1 face) to 2.5 min (13 faces) on 16 vCPUs (AMD EPYC), summing to 4.2 min.", "r²SCAN relaxation in a fixed cell, 5 runs (cell with vacuum, 4 steps): from 30 s (16 atoms, 64 k-points) to 71 s (24 atoms, 48 k-points) on 16 vCPUs (Intel Xeon), summing to 4.2 min.", "r²SCAN single point, 5 runs (cell with vacuum): from 45 s (16 atoms, 144 k-points) to 75 s (24 atoms, 84 k-points) on 16 vCPUs (Intel Xeon), summing to 5.1 min.", "r²SCAN single point, 3 runs (8 atoms): from 49 s (1,440 k-points) to 2.1 min (1,428 k-points) on 4 vCPUs (Intel Xeon), summing to 4.5 min.", "Together these used 3.9 vCPU-hours.", "These runs were for 5 cuts of its faces together."]}}